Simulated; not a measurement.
{"formula": "BiCdS2Br", "space_group": "C2/m", "property": "Seebeck coefficient against doping and temperature", "of": {"carriers": "electrons"}, "method": {"name": "Boltzmann equation at a constant relaxation time, on HSE06's bands with spin–orbit coupling, as our own script fitted them to its levels and r²SCAN's", "program": "The DFT code and BoltzTraP2 26.3.1", "known_error": "In our only tests with gaps over 1 eV in r²SCAN, on three oxides and TiCoSb, whose gaps reach 2.2 eV, it fell short of all 14 measured coefficients, typically by a third. Our checks add no k-points between the lines that a note describes, so a value can occasionally be off by several times what they show, above all where many bands cross near an edge, as in a supercell."}, "notes": ["Each mass is that of one parabolic band with as many electrons and the same conductivity or Seebeck coefficient.", "While one sign of carrier conducts, the coefficient depends on how the relaxation time changes with energy, and not on its length. The second set of values has scattering in proportion to the density of states, which in doped crystals missed measurements by more, nearly always falling short, and sometimes had the wrong sign.", "The highest power factor is sought among the dopings of 10¹⁷ to 10²¹ per cm³ that give the coefficient the carriers' own sign, and leave the Fermi level within 0.5 eV of the gap.", "Doping only moves the Fermi level in the static crystal's bands, which is crude at 10²¹ per cm³. Phonon drag and polarons are left out, and whether the crystal can be so doped or so heated isn't calculated.", "The remaining notes are on the crystal's structure and ground state.", "Without spin–orbit coupling, the gap in r²SCAN of a compound of Pb, Bi or Po can be far wider than the real one, as it is in PbTe and Bi₂Te₃.", "With spin–orbit coupling a gap in r²SCAN is usually too narrow, so it needn't be nearer the real one than the gap without."], "caution": "Some of these results are doubtful; see the notes after them.", "values": {"net_doping_per_cm3": [1e+18, 1e+19, 1e+20, 1e+21], "seebeck_coefficient_microvolt_per_K": {"300 K": [-511, -315, -144, -25], "600 K": [-610, -413, -223, -47], "900 K": [-653, -455, -259, -67]}, "seebeck_coefficient_with_scattering_by_density_of_states_microvolt_per_K": {"300 K": [-457, -259, -76, -41], "600 K": [-550, -352, -166, -49], "900 K": [-609, -411, -220, -58]}, "seebeck_coefficient_by_axis_microvolt_per_K": {"best conducting": {"300 K": [-520, -324, -155, -29], "600 K": [-623, -425, -234, -51], "900 K": [-663, -464, -268, -69]}, "second": {"300 K": [-476, -278, -90, 41], "600 K": [-542, -344, -147, 22], "900 K": [-581, -383, -185, -29]}, "third": {"300 K": [-519, -323, -139, null], "600 K": [-583, -385, -186, 19], "900 K": [-621, -422, -224, -53]}}, "conductivity_over_relaxation_time_1e18_per_ohm_m_s": {"300 K": [0.043, 0.42, 3.8, 22], "600 K": [0.032, 0.32, 3.0, 20], "900 K": [0.026, 0.26, 2.5, 18]}, "conductivity_over_relaxation_time_by_axis_1e18_per_ohm_m_s": {"best conducting": {"300 K": [0.096, 0.95, 8.9, 62], "600 K": [0.08, 0.79, 7.6, 56], "900 K": [0.068, 0.68, 6.6, 50]}, "second": {"300 K": [0.026, 0.25, 1.8, 2.0], "600 K": [0.013, 0.12, 1.0, 2.0], "900 K": [0.0074, 0.073, 0.62, 1.9]}, "third": {"300 K": [0.0068, 0.068, 0.64, null], "600 K": [0.0048, 0.048, 0.43, 1.1], "900 K": [0.0034, 0.033, 0.31, 1.2]}}, "fermi_level_above_the_conduction_band_bottom_eV": {"300 K": [-0.09, -0.03, 0.05, 0.21], "600 K": [-0.25, -0.13, 0.0, 0.21], "900 K": [-0.43, -0.25, -0.06, 0.21]}, "conductivity_mass_in_electron_masses": {"300 K": [0.66, 0.66, 0.75, 1.3], "600 K": [0.87, 0.88, 0.94, 1.4], "900 K": [1.1, 1.1, 1.1, 1.6]}, "seebeck_mass_in_electron_masses": {"300 K": [1.1, 1.1, 1.2, 0.83], "600 K": [1.2, 1.2, 1.3, 0.79], "900 K": [1.1, 1.1, 1.1, 0.77]}, "highest_power_factor_over_relaxation_time_1e10_W_per_m_K2_s": {"300 K": 8.1, "600 K": 16, "900 K": 20}, "doping_at_that_power_factor_per_cm3": {"300 K": 2e+20, "600 K": 2e+20, "900 K": 3e+20}, "seebeck_coefficient_at_that_power_factor_microvolt_per_K": {"300 K": -111, "600 K": -170, "900 K": -182}, "gap_of_these_bands_eV": 2.16}, "structure": {"cell": {"a": 13.073, "b": 4.03, "c": 9.656, "beta": 91.58}, "sites": [["Bi", "4i", 0.283, 0, 0.1941], ["Cd", "2a", 0, 0, 0], ["Cd", "2c", 0, 0, 0.5], ["S", "4i", 0.0812, 0, 0.7564], ["S", "4i", 0.3563, 0, 0.9464], ["Br", "4i", 0.3625, 0, 0.57]], "relaxed_in": "r²SCAN", "starting_structure": "a measured one from the Crystallography Open Database"}, "ground_state": {"method": "r²SCAN", "program": "dft", "energy_above_hull_meV_per_atom": 0, "magnetic_order": "none"}, "notes_on_the_results": {"notes": ["The bands are r²SCAN's, corrected by a fit to HSE06's own levels at 39 k-points. Near the edges the fit misses a point that is left out of it by about 5 meV, on average.", "The bands have a gap of 2.16 eV, against a gap of 1.72 eV in r²SCAN with spin–orbit coupling.", "Within 0.3 eV of their bottom, the conduction bands have minima at the zone-boundary point k = (1, 0, 0) (one valley). Here k is in the reciprocal axes of the conventional cell. Valleys with a barrier of under 15 meV between them count as one. Where two bands cross, the interpolation can make the crossing look like a valley.", "The sums count the calculated bands' states within 1.2 eV of the band edges, with BoltzTraP2's limit on the Fermi function's argument (fd._FD_XMAX) set to 60. For the second set, our script finds the mean squared velocity at each energy in bins of 0.005 meV, on up to eight randomly shifted k-meshes.", "BoltzTraP2 interpolated the bands from 1,015 k-points that symmetry leaves distinct, and misses further points near the edges by about 1 meV. The crystal's lattice planes lie up to 9.7 Å apart, so each k-point near a band edge was put on a line of 12 across the zone, at right angles to those planes. As a check, the sums were repeated with lines of half as many, and with a Fourier series that is smoother from one line to the next, each time with other random shifts. That changes the given tables of Seebeck coefficients and conductivities by 1% or less, with a coefficient's size taken as at least 86 μV/K and at most 500. The values along an axis are null wherever it conducts under 2% as well as the best, since the fit's errors of a few meV can exceed the bands' own dispersion along it.", "The values without an axis are for grains of all orientations side by side. In so low a symmetry the axes are the conductivity's principal ones, which are found anew at each doping and temperature. It can conduct under 5% as well along the second and along the third as it does at best, so the coefficient there is of little use."]}, "run_times": {"this_property": ["r²SCAN+SOC single point with band energies, 8 runs (10 atoms, 40 k-points): from 9 s (bands at 7 k-points) to 33 s (bands at 115 k-points) on 16 vCPUs (AMD EPYC), summing to 2.8 min.", "Gaussian-process model of a hybrid's correction to the bands, 3 runs: 2 to 3 s each on 4 vCPUs (AMD EPYC), summing to 8 s.", "HSE06+SOC single point with band energies, 2 runs (10 atoms, 16 k-points, light settings): 71 s (bands at 14 k-points) and 1.7 min (bands at 18 k-points) on 16 vCPUs (AMD EPYC).", "r²SCAN+SOC single point with band energies, 5 runs (10 atoms, 40 k-points): from 21 s (bands at 122 k-points) to 38 s (bands at 121 k-points) on 16 vCPUs (Intel Xeon), summing to 2.4 min.", "BoltzTraP2, band interpolation and Boltzmann transport, 3 runs (10 atoms, 9 bands): from 13 s to 15 s (both of those: 1,015 irreducible k-points) on 4 vCPUs (AMD EPYC), summing to 42 s.", "BoltzTraP2, band interpolation and search for valleys (10 atoms, 9 bands, 412 irreducible k-points): 4 s on 4 vCPUs (AMD EPYC).", "Together these used 2.2 vCPU-hours."]}}